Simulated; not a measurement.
{"formula": "YPtSb", "space_group": "F-43m", "property": "point defect", "of": {"defect": "Sb vacancy"}, "method": {"name": "DD-RSH-CAM supercell at one k-point, with the atoms held where r²SCAN left them after a search in PBEsol, and corrected for its size", "program": "VASP 6.6.1, with our DFT code for the band gap and the permittivities, and pydefect 0.10.1 for the correction", "known_error": "This sort of defect wasn't checked systematically, but donors' levels deeper than 0.1 eV were 0.4 eV from measured ones on average, and anion vacancies' 0.2 eV."}, "notes": ["Each charge's spin was chosen in PBEsol, at a k-point that splits degenerate levels, so a higher one may be the true one.", "The remaining notes are on the crystal's structure and ground state.", "The ground state's two gaps alone don't show whether spin–orbit coupling has inverted the bands.", "With spin–orbit coupling a gap in r²SCAN is usually too narrow, unless the bands are inverted, so it needn't be nearer the real one than the gap without."], "caution": "Some of these results are doubtful; see the notes after them.", "structure": {"cell": {"a": 6.585}, "sites": [["Y", "4a", 0, 0, 0], ["Pt", "4c", 0.25, 0.25, 0.25], ["Sb", "4b", 0.5, 0.5, 0.5]], "relaxed_in": "r²SCAN", "starting_structure": "a measured one from the Crystallography Open Database"}, "values": {"host_band_gap_eV": 0.66}, "ground_state": {"method": "r²SCAN", "program": "our DFT code", "energy_above_hull_meV_per_atom": 0, "magnetic_order": "none"}, "notes_on_the_results": {"notes": ["Charges from +3 to −3 were calculated, in a supercell of 48 atoms whose images lie 11.4 Å apart. There, at one mean-value k-point, away from Γ, VASP relaxed 19 defect structures with PBEsol, and then, with r²SCAN, the best at each charge that the defect held. A relaxation stops, often at its first step in the second functional, once it is predicted to gain under 4 meV more in the first or 8 meV in the second, and that gain is counted. One that runs out of steps may have up to 50 meV left. The size correction (after Kumagai and Oba) uses a static permittivity of 19.3. Across a direct gap of only 0.46 eV that permittivity may be too large, and so the correction too small.", "VASP then ran DD-RSH-CAM on five of the defect's structures and on the perfect cell, with the atoms held. Those are the states that were stable in r²SCAN or might become so, and the hybrid hasn't tested any other charge. The valence-band top is the perfect cell's highest level, moved by r²SCAN's step from its k-point to the true top, and the gap of 0.7 eV is DD-RSH-CAM's by our DFT code. These values leave out spin–orbit coupling, which narrows the ground state's gap by 0.21 eV. DD-RSH-CAM's share of exact exchange falls from 100% at short range to 6% at long range, which is the inverse of the crystal's electronic permittivity, and is half way between at 0.4 Å. Where a band edge is made of d levels whose shell isn't full, DD-RSH-CAM's gap can be far too wide: by 1 to 3 eV in the monoxides from MnO to NiO (Liu et al., 2020, J. Phys.: Condens. Matter 32, 015502). In our tests it is 0.7 eV too wide in TiO₂, whose shell is empty, and in LiCoO₂, whose cobalt has no moment, it is 6.5 eV where HSE06 gives 4.2.", "A carrier is widely spread in the hybrid. In so small a cell its exchange with itself and the size correction then make its level too deep, so that isn't settled.", "A charge of −2 isn't counted, since its last carriers are probably the band's own, which only so small a cell holds near the defect.", "As the Fermi level rises through the gap, the defect's charge seems to go from +1 to 0, then −1, then −2. (+1/0) lies 0.17 eV above the valence-band top and 0.49 eV below the conduction-band bottom. (0/−1) isn't settled, and came out 0.43 eV above the valence-band top and 0.23 eV below the conduction-band bottom. (−1/−2) isn't settled, and came out 0.58 eV above the valence-band top and 0.08 eV below the conduction-band bottom.", "Counting from the valence-band top, the study from r²SCAN's energies, in HSE06's gap of 0.8 eV, has (+1/0) at 0.12 eV; (0/−1) at 0.59 eV. That puts (+1/0) 0.67 eV and (0/−1) 0.20 eV below HSE06's conduction-band bottom.", "At a charge of +1, its 4 nearest Pt (at first 2.85 Å away) move about 0.2 Å outwards, and its 6 nearest Y (at first 3.29 Å away) move about 0.05 Å inwards. At a charge of 0, with one unpaired electron, its 4 nearest Pt (at first 2.85 Å away) move about 0.2 Å outwards, and its 6 nearest Y (at first 3.29 Å away) move about 0.05 Å inwards. At a charge of −1, with two unpaired electrons and 59% of the atoms' spin on five Y and two Pt, its 4 nearest Pt (at first 2.85 Å away) move about 0.2 Å outwards, and its 6 nearest Y (at first 3.29 Å away) move about 0.1 Å inwards. At a charge of −2, with three unpaired electrons, its 4 nearest Pt (at first 2.85 Å away) move about 0.15 Å outwards, and its 6 nearest Y (at first 3.29 Å away) move about 0.15 Å inwards.", "At a charge of 0, −1 and −2 a carrier has a wide orbital, which in so small a cell gains up to 0.10 eV too much by exchange with itself, so it may be bound that much less.", "This method has missed carriers that trap themselves on low-spin Co in its oxides, so it may miss one on Pt here, and a level near a band edge may in truth be deeper. That near the conduction-band bottom, and at so high a charge, (−1/−2) may not lie in the gap at all, given the error of the correction for the cell's size.", "The remaining notes are on the crystal's structure and ground state.", "Without spin–orbit coupling, a narrow gap in r²SCAN of a compound of Sb, Te, Hg or Tl can be too wide as well as too narrow."]}, "run_times": {"this_property": ["Our DFT code, r²SCAN DFPT permittivity and Born charges with their ground state (3 atoms, 8×8×8 k-mesh, further k-points of its own for the field's response): 21 s on 4 vCPUs (Intel Xeon).", "Our DFT code, RPA@r²SCAN dielectric matrix at one q-point with its ground state (3 atoms, 2×2×2 k-mesh, 641 empty bands, 150 eV screening cutoff): 8 s on 4 vCPUs (Intel Xeon).", "Our DFT code, DD-RSH-CAM single point (3 atoms, 6×6×6 k-mesh): 12 s on 16 vCPUs (AMD EPYC).", "Our DFT code, r²SCAN single point (3 atoms, 5×5×5 k-mesh): 6 s on 4 vCPUs (AMD EPYC).", "Our DFT code, HSE06 single point (3 atoms, 6×6×6 k-mesh): 9 s on 16 vCPUs (AMD EPYC).", "Our DFT code, r²SCAN single point with band energies (3 atoms, 7×7×7 k-mesh, bands at 4 k-points): 5 s on 4 vCPUs (AMD EPYC).", "Our DFT code, r²SCAN DFPT Γ-point phonons, permittivity and Born charges with their ground state (3 atoms, 8×8×8 k-mesh, further k-points of its own for the field's response): 38 s on 4 vCPUs (AMD EPYC).", "pydefect, finite-size charge corrections, 26 runs: 2 to 3 s each on 4 vCPUs, summing to 63 s.", "Its runs, timed or not, include those on the perfect crystal, and the semilocal search for the defect's structures."]}}